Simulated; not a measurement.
{"formula": "Na2PbSnF6", "space_group": "R3", "property": "effective masses", "method": {"name": "r²SCAN without spin–orbit coupling or phonons, as the bare bands' conductivity masses, averaged over each edge's carriers at 300 K", "program": "The DFT code and BoltzTraP2 26.3.1"}, "notes": ["A carrier's mass is the harmonic mean over directions.", "The distance to the next band is the least at one k-point, among the states within 0.1 eV of the edge.", "Spin–orbit coupling on its heavy atoms can change the masses markedly.", "Coordinates of k are in the reciprocal axes of the conventional cell.", "The remaining notes are on the crystal's structure and ground state.", "Without spin–orbit coupling, the gap in r²SCAN of a halide of Tl or Pb is typically about 10% too narrow.", "With spin–orbit coupling a gap in r²SCAN is usually too narrow, so it needn't be nearer the real one than the gap without."], "caution": "Some of these results are doubtful; see the notes after them.", "values": {"electron_mass_mₑ": 0.7, "electron_masses_by_direction_mₑ": {"in the ab plane": 0.71, "along c": 0.68}, "electron_density_of_states_mass_mₑ": 1.6, "effective_density_of_conduction_states_at_300_K_per_cm3": 4.9e+19, "conduction_bottom_at": "zone-boundary point k = (0, 0.5, 1)", "distance_to_the_next_conduction_band_eV": 0.57, "hole_mass_mₑ": 4.0, "hole_masses_by_direction_mₑ": {"in the ab plane": 4.9, "along c": 3.0}, "hole_density_of_states_mass_mₑ": 11, "effective_density_of_valence_states_at_300_K_per_cm3": 9e+20, "valence_top_at": "zone-boundary point k = (0, 0.5, 1)", "distance_to_the_next_valence_band_eV": 1.05}, "structure": {"cell": {"a": 6.195, "c": 14.312}, "sites": [["Na", "3a", 0, 0, 0], ["Na", "3a", 0, 0, 0.5007], ["Pb", "3a", 0, 0, 0.2246], ["Sn", "3a", 0, 0, 0.725], ["F", "9b", 0.0424, 0.2719, 0.6231], ["F", "9b", 0.0415, 0.6047, 0.78]], "relaxed_in": "r²SCAN", "starting_structure": "a calculated one from the Alexandria database"}, "ground_state": {"method": "r²SCAN", "program": "dft", "energy_above_hull_meV_per_atom": 36, "magnetic_order": "none"}, "notes_on_the_results": {"on_the_method": {"known_error": "We have no test on bands as narrow as its holes', whose masses depend strongly on the functional, and whose real carriers often hop as small polarons."}}, "run_times": {"this_property": ["r²SCAN single point with band energies, 2 runs (10 atoms, 4×4×4 k-mesh): 17 s (bands at 63 k-points) and 19 s (bands at 60 k-points) on 4 vCPUs (Intel Xeon).", "r²SCAN single point with band energies, 4 runs (10 atoms, 4×4×4 k-mesh): from 9 s (bands at 266 k-points) to 14 s (bands at 320 k-points) on 16 vCPUs (Intel Xeon), summing to 48 s.", "BoltzTraP2, band interpolation and Boltzmann transport (10 atoms, 2 bands, 629 irreducible k-points): 27 s on 4 vCPUs (Intel Xeon).", "Together these used 17 vCPU-minutes."]}}